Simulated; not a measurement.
{"formula": "SrZnB2O5", "space_group": "C2", "property": "band gap", "method": {"name": "HSE06, without phonons or spin–orbit coupling, but for the values that name the coupling", "program": "dft"}, "notes": ["HSE06's band edges were sought on its k-mesh, at points where the ground state's bands lie at or near their edges, and where its own levels pointed to a narrower gap. So a place that symmetry doesn't fix is usually taken from those bands, and is only rough.", "Coordinates of k are in the reciprocal axes of the conventional cell."], "structure": {"cell": {"a": 6.214, "b": 9.062, "c": 3.816, "beta": 98.05}, "sites": [["Sr", "2a", 0, 0, 0], ["Zn", "2b", 0, 0.4157, 0.5], ["B", "4c", 0.1789, 0.7046, 0.3702], ["O", "2b", 0, 0.7716, 0.5], ["O", "4c", 0.1991, 0.2922, 0.8123], ["O", "4c", 0.226, 0.5591, 0.4235]], "relaxed_in": "r²SCAN", "starting_structure": "a calculated one, made by putting other elements into a structure from the Materials Project or the Crystallography Open Database and relaxing it with the learned potential PET-OMat"}, "values": {"band_gap_eV": 5.54, "gap_type": "indirect", "valence_top_at": "near k = (0.68, 0, −0.31)", "conduction_bottom_at": "Γ", "least_direct_gap_eV": 6.06, "least_direct_gap_at": "Γ", "band_gap_with_spin_orbit_eV": 5.53}, "ground_state": {"method": "r²SCAN", "program": "dft", "energy_above_hull_meV_per_atom": 23, "band_gap_eV": 4.26, "magnetic_order": "none"}, "notes_on_the_results": {"notes": ["The gap with spin–orbit coupling is HSE06's, less the 0.01 eV that the coupling takes from the gap in r²SCAN on this structure."], "on_the_method": {"known_error": "In our tests on crystals other than halides to which it gave 4 to 6 eV, HSE06 missed 14 measured band gaps by 0.4 eV on average, nearly always too narrow, and 28 edges of absorption by as much, either way."}}, "run_times": {"this_property": ["HSE06 single point with band energies (9 atoms, 54 k-points, bands at 5 k-points): 20 s on 16 vCPUs (AMD EPYC).", "r²SCAN+SOC single point with band energies (9 atoms, 96 k-points, with a search for the band edges over many further k-points): 13 s on 16 vCPUs (AMD EPYC).", "Together these used 8.8 vCPU-minutes.", "Of these, the runs added for a study of the band edges with spin–orbit coupling (methods run: r²SCAN+SOC) used 3.5 vCPU-minutes.", "A calculation may also rest on runs that weren't added for it."]}}